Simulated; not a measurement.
{"formula": "Co2AuGe4", "space_group": "R-3m", "property": "Bader charges", "method": {"name": "r²SCAN, with Bader's analysis of the density", "program": "our DFT code", "known_error": "In our tests on over 100 crystals, our DFT code's and VASP's mean charges of an element differed by 0.01 e in the median, and by about 0.3 e at most, in perchlorates, where our DFT code's match a calculation with all the electrons."}, "notes": ["Sites are numbered by element in the order of the structure's list, and are given only where an element's atoms differ by 0.05 e or more.", "A Bader charge is not an oxidation state: in a salt it's usually smaller, and in an alloy it also counts how the atoms share the space.", "Our own script averages the atoms' charges, and gives any maximum of the density on a bond between two like atoms of a non-metal or metalloid to those atoms.", "Electrons between the atoms, as in an electride, count as an atom's unless the density has a maximum there.", "The values leave out spin–orbit coupling.", "The remaining notes are on the crystal's structure and ground state.", "r²SCAN puts the magnetic metals Cr, Fe and Co too low in energy beside many of their compounds, so one that has been made can seem unstable, most of all where that element is among its competing phases."], "values": {"mean_charges_e": {"Co": -0.27, "Au": -0.47, "Ge": 0.25}, "charges_of_unlike_sites_e": {"Ge1": 0.19, "Ge2": 0.32}, "mean_basin_volumes_Å3": {"Co": 12.0, "Au": 21.8, "Ge": 15.4}}, "structure": {"cell": {"a": 3.812, "c": 25.642}, "sites": [["Co", "6c", 0, 0, 0.1013], ["Au", "3a", 0, 0, 0], ["Ge", "6c", 0, 0, 0.1963], ["Ge", "6c", 0, 0, 0.3965]], "relaxed_in": "r²SCAN", "starting_structure": "a calculated one from the Alexandria database"}, "ground_state": {"method": "r²SCAN", "program": "our DFT code", "energy_above_hull_meV_per_atom": 47, "magnetic_order": "none"}, "run_times": {"this_property": ["Our DFT code, r²SCAN single point with Bader charges (7 atoms, 968 k-points): 21 s on 4 vCPUs (AMD EPYC)."]}}